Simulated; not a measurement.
{"formula": "RbSrHgBi", "space_group": "F-43m", "property": "effective masses", "method": {"name": "r²SCAN+rVV10 without spin–orbit coupling or phonons, as the bare bands' conductivity masses, averaged over each edge's carriers at 300 K", "program": "The DFT code and BoltzTraP2 26.3.1"}, "notes": ["The distance to the next band is the least at one k-point, among the states within 0.1 eV of the edge.", "Spin–orbit coupling on its heavy atoms can change the masses markedly.", "Coordinates of k are in the reciprocal axes of the conventional cell.", "The remaining notes are on the crystal's structure and ground state.", "The ground state's two gaps alone don't show whether spin–orbit coupling has inverted the bands.", "Without spin–orbit coupling, the gap in r²SCAN+rVV10 of a compound of Pb, Bi or Po can be far wider than the real one, as it is in PbTe and Bi₂Te₃.", "With spin–orbit coupling a gap in r²SCAN+rVV10 is usually too narrow, unless the bands are inverted, so it needn't be nearer the real one than the gap without."], "caution": "Some of these results are doubtful; see the notes after them.", "values": {"electron_mass_mₑ": 0.2, "electron_density_of_states_mass_mₑ": 1.5, "effective_density_of_conduction_states_at_300_K_per_cm3": 4.6e+19, "conduction_bottom_at": "near k = (0.42, 0.01, 0.01)", "distance_to_the_next_conduction_band_eV": 0.96, "hole_mass_mₑ": 0.42, "hole_density_of_states_mass_mₑ": 2.5, "effective_density_of_valence_states_at_300_K_per_cm3": 1e+20, "valence_top_at": "near k = (0.38, 0.38, 0.38)", "distance_to_the_next_valence_band_eV": 0.37}, "structure": {"cell": {"a": 8.271}, "sites": [["Rb", "4a", 0, 0, 0], ["Sr", "4b", 0.5, 0.5, 0.5], ["Hg", "4c", 0.25, 0.25, 0.25], ["Bi", "4d", 0.75, 0.75, 0.75]], "relaxed_in": "r²SCAN+rVV10", "starting_structure": "a calculated one from the Alexandria database"}, "ground_state": {"method": "r²SCAN+rVV10", "program": "dft", "energy_above_hull_meV_per_atom": 37, "magnetic_order": "none"}, "notes_on_the_results": {"notes": ["Spin–orbit coupling may invert these bands, which would make these masses false."], "on_the_method": {"known_error": "Spin–orbit coupling takes much of this crystal's gap, so these masses can be far off, which our tests don't cover."}}, "run_times": {"this_property": ["r²SCAN+rVV10 single point with band energies, 5 runs (4 atoms, 4×4×4 k-mesh): from 5 s (bands at 2 k-points) to 19 s (bands at 249 k-points) on 4 vCPUs (Intel Xeon), summing to 65 s.", "r²SCAN+rVV10 single point with band energies, 2 runs (4 atoms, 4×4×4 k-mesh, bands at 320 k-points): 10 to 17 s each on 16 vCPUs (Intel Xeon).", "BoltzTraP2, band interpolation and Boltzmann transport (4 atoms, 6 bands, 603 irreducible k-points): 19 s on 4 vCPUs (AMD EPYC).", "Together these used 13 vCPU-minutes."]}}